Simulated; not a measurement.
{"formula": "ZrNi4Sn", "space_group": "F-43m", "property": "magnetic moments under pressure", "method": {"name": "r²SCAN, from cells of slightly less and more volume with the shape and atoms relaxed, at 0 K", "program": "dft", "known_error": "In our tests of r²SCAN on three strongly magnetic metals, the net moment's fall with pressure was within 12% of the measured one in two of them, but three times too small in YFe₂, and in 29 crystals whose d ln m/d ln V was 1 or more, another meta-GGA found no magnetic order in half, and typically differed by a factor of two in the rest."}, "notes": ["The values leave out spin–orbit coupling."], "caution": "The crystal's structure or ground state is in some doubt; see the notes after the results.", "structure": {"cell": {"a": 6.87}, "sites": [["Zr", "4a", 0, 0, 0], ["Ni", "16e", 0.6252, 0.6252, 0.6252], ["Sn", "4c", 0.25, 0.25, 0.25]], "relaxed_in": "r²SCAN", "starting_structure": "a calculated one from the Materials Project"}, "values": {"log_moment_slope_with_log_volume": 4.33, "hydrostatic_bulk_modulus_GPa": 180}, "ground_state": {"method": "r²SCAN", "program": "dft", "energy_above_hull_meV_per_atom": 29, "magnetic_order": "ferromagnetic"}, "notes_on_the_results": {"notes": ["With 2% less and more volume (steps of 0.02 in ln V), and the shape and atoms relaxed, in the same magnetic order, the pressure changes by +3.77 and −3.42 GPa, which is a bulk modulus of 180 GPa.", "The integral of the spin density's size, which is 0.18 μB per atom, changes by −7.88% when squeezed and by +9.45% when stretched, so d ln m/d ln V is 4.33. The net moment changes by −0.054 and +0.068 μB per formula unit.", "The remaining notes are on the crystal's structure and ground state.", "DFT often gives a metal weak moments that the real one lacks, so this one's may not be real."]}, "run_times": {"this_property": ["r²SCAN relaxation in a fixed cell, 3 runs (6 atoms, 10×10×10 k-mesh, spin-polarised): from 10 s (1 step) to 13 s (3 steps) on 16 vCPUs (AMD EPYC), summing to 34 s."]}}